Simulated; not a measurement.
{"formula": "AgCuAl2Te4", "space_group": "I-4", "property": "point defect", "of": {"defect": "Mg on Al's site", "site": ["Al", "2d", 0, 0.5, 0.75]}, "method": {"name": "HSE06 supercell at one k-point, with the atoms held where r²SCAN+rVV10 left them after a search in PBEsol, and corrected for its size", "program": "VASP 6.6.1, with our DFT code for the band gap and the permittivities, and pydefect 0.10.1 for the correction", "known_error": "Only two deep acceptors' levels were checked, which were 0.06 and 0.13 eV deeper than measured."}, "notes": ["Charges from +1 to −1 were calculated, in a supercell of 48 atoms whose images lie 11.5 Å apart. There, at one mean-value k-point, away from Γ, VASP relaxed seven defect structures with PBEsol, and then, with r²SCAN+rVV10, the best at each charge that the defect held. A relaxation stops, often at its first step in the second functional, once it is predicted to gain under 4 meV more in the first or 8 meV in the second, and that gain is counted. One that runs out of steps may have up to 50 meV left. The size correction (after Kumagai and Oba) uses a static permittivity of 9.7 to 9.9 by axis. Of two sites it is on the one that is lowest at a charge of −1, by 0.11 eV in PBEsol. Its other charges were started only there, and on another site its levels may differ.", "Only the nearest neighbours are listed, so longer bonds may be left out.", "The remaining notes are on the crystal's structure and ground state.", "r²SCAN+rVV10 puts Cu's and Ag's filled d levels too high, so such a compound's gap is typically 0.6 to 1.1 eV too narrow, and can close.", "With spin–orbit coupling a gap in r²SCAN+rVV10 is usually too narrow, so it needn't be nearer the real one than the gap without."], "caution": "Some of these results are doubtful; see the notes after them.", "values": {"host_band_gap_eV": 2.12, "stable_charges": [0, -1], "transition_levels": [{"charges": "0/-1", "above_valence_band_eV": null, "below_conduction_band_eV": null}]}, "structure": {"cell": {"a": 6.16, "c": 12.05}, "sites": [["Ag", "2a", 0, 0, 0], ["Cu", "2c", 0, 0.5, 0.25], ["Al", "2b", 0, 0, 0.5], ["Al", "2d", 0, 0.5, 0.75], ["Te", "8g", 0.2372, 0.2445, 0.3692]], "relaxed_in": "r²SCAN+rVV10", "starting_structure": "a calculated one from the Open Quantum Materials Database"}, "ground_state": {"method": "r²SCAN+rVV10", "program": "our DFT code", "energy_above_hull_meV_per_atom": 7, "magnetic_order": "none"}, "notes_on_the_results": {"notes": ["VASP then ran HSE06 on two of the defect's structures and on the perfect cell, with the atoms held. Those are the states that were stable in r²SCAN or might become so, and the hybrid hasn't tested any other charge. The valence-band top is the perfect cell's highest level, moved by r²SCAN's step from its k-point to the true top, and the gap of 2.1 eV is HSE06's by our DFT code. These values leave out spin–orbit coupling, which narrows the ground state's gap by 0.14 eV.", "A carrier is widely spread in the hybrid. In so small a cell its exchange with itself and the size correction then make its level too deep, so that isn't settled. In our tests such acceptors came out 0.15 to 0.35 eV deeper than measured.", "As the Fermi level rises through the gap, the defect's charge goes from 0 to −1. (0/−1) isn't settled, and came out 0.14 eV above the valence-band top and 1.99 eV below the conduction-band bottom. No positive state was found to be stable in the gap.", "Counting from the valence-band top, the study from r²SCAN+rVV10's energies, in the same gap, has (0/−1) shallow, about 0.078 eV from the valence-band top by a hydrogen-like model.", "At a charge of −1, it has 4 Te at 2.74 Å, where Al had 4 Te at 2.64 Å. At a charge of 0, with one unpaired electron, it has 4 Te at 2.75 Å, where Al had 4 Te at 2.64 Å.", "At a charge of 0 a carrier has a wide orbital, which in so small a cell gains up to 0.10 eV too much by exchange with itself, so it may be bound that much less."]}, "run_times": {"this_property": ["Our DFT code, r²SCAN single point, 2 runs (8 atoms): 10 s (36 k-points) and 19 s (200 k-points) on 4 vCPUs (AMD EPYC).", "Our DFT code, r²SCAN single point with band energies, 3 runs (8 atoms): from 14 s (36 k-points, bands at 18 k-points) to 20 s (36 k-points, bands at 62 k-points) on 4 vCPUs (AMD EPYC), summing to 48 s.", "Our DFT code, HSE06 single point with band energies (8 atoms, 4×4×4 k-mesh, bands at 2 k-points): 80 s on 16 vCPUs (AMD EPYC).", "Our DFT code, r²SCAN DFPT Γ-point phonons, permittivity and Born charges with their ground state (8 atoms, 75 k-points, 6×6×6 k-mesh for the density and further k-points of its own for the field's response): 62 s on 16 vCPUs (AMD EPYC).", "pydefect, finite-size charge corrections, 7 runs: 2 to 3 s each on 4 vCPUs (AMD EPYC), summing to 15 s.", "Its runs, timed or not, include those on the perfect crystal, and the semilocal search for the defect's structures."]}}